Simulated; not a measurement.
{"material": "Pd(001) on SrHfO₃(001) (orthorhombic perovskite structure)", "family": "metal films on oxides and halides", "design": {"metal": "Pd(001)", "substrate": "SrHfO3(001)"}, "interface": "Pd(001) on SrHfO₃(001) (orthorhombic perovskite structure)", "metal_structure": "fcc", "model": "A clean film on a clean face, at 0 K. It is strained to a common cell with at least six of its atoms to a layer, and never to a smaller one or a multiple of that, even where the two lattices match, so it usually meets the face at many different sites. The work of adhesion is the work to part them, or twice the metal's surface energy if that is less. The contact angle follows from it by the Young–Dupré equation.", "method": "r²SCAN+rVV10 with PAW at 450 eV, in the DFT code. The learned potential PET-MAD searched for the face's reconstruction and the film's placing, and DFT relaxed the lowest that it found, with the ceramic's lower half held and the film's outer layers rigid. There is no dipole correction. Each material's crystal and surface energy, and an insulator's band edges, were calculated once beforehand, and aren't among this design's timed runs.", "check_against_measurements": {"summary": "The work of adhesion was compared with published wetting, mostly read at second hand (Harding 1970, Ogino 1973, Li 1992, Gladkikh 2015, and others). Nearly all is of liquid drops, whose works were divided by 0.78, the median ratio of the liquids' measured tensions to the calculated surface energies. On 46 pairs, changes were 0.73 J/m² off, against 0.84 for predicting none, but changes of substrate alone were no better than predicting none, and Fe, Co and Ni on silica came out about 1 J/m² too low. So the least change is supported only for a change of metal. A single contact angle, fitted to all pairs, does better, at 0.60. Pairs that reacted in the laboratory were left out, though some are allowed here, such as Ti on MgO. The angle was not scored, and the height and the barrier are unchecked. Three pairs that were found later, on Y₂O₃ and BaTiO₃, were missed by 0.4 to 0.6 J/m², and leave those figures nearly as they are. Only 16 of the listed crystals were compared, so the rest are unchecked, as are films of Sb, Bi and compounds.", "properties": {"work of adhesion": {"bar": "missed, with an error in a change of 0.73 J/m² where at most 0.45 was allowed, and 73% of signs right where 80% were needed", "least_change_taken_as_resolved": "0.8 J/m²"}}, "failed": {"a work of adhesion's change between two substrates": "an error in a change of 0.68 J/m², against a bar of 0.45 and 0.60 for predicting no change"}}, "work_of_adhesion_J_per_m2": 1.5, "work_to_part_J_per_m2": 1.5, "work_to_part_before_sides_relax_J_per_m2": 1.8, "work_to_part_by_PET_MAD_J_per_m2": 1.04, "given_back_as_sides_relax_J_per_m2": {"film": 0.06, "ceramic": 0.24}, "contact_angle_degrees": 106, "metal_surface_energy_J_per_m2": 2.1, "ceramic_surface_energy_mean_of_both_faces_J_per_m2": 1.63, "first_layer_above_highest_ceramic_atom_angstrom": 1.91, "first_layer_to_nearest_ceramic_atom": {"Pd–O": {"least_angstrom": 2.03, "mean_angstrom": 2.68, "film_atoms": 6, "film_atoms_near_the_least": 3, "near_means_within_angstrom": 0.35}, "Pd–Sr": {"least_angstrom": 3.08, "mean_angstrom": 3.31, "film_atoms": 6, "film_atoms_near_the_least": 4, "near_means_within_angstrom": 0.35}, "Pd–Hf": {"least_angstrom": 2.98, "mean_angstrom": 3.37, "film_atoms": 6, "film_atoms_near_the_least": 2, "near_means_within_angstrom": 0.35}}, "in_the_top_angstrom_of_a_cell_of_the_bare_face": "4 O, 2 Sr and 2 Hf", "area_angstrom2": 47.1, "film_principal_strains": [0.0504, -0.0141], "angle_as_laid_between_film_shortest_in_plane_bond_and_face_shortest_repeat_degrees": 0.0, "k_mesh": [5, 3, 1], "electron_barrier_with_HSE06_edges_eV": 2.63, "ceramic_HSE06_gap_on_its_mesh_eV": 5.88, "barrier_range_over_the_middle_atoms_eV": 0.28, "barrier_definition": "The bulk's HSE06 conduction edge, lined up on the electrostatic potential at the slab's middle atoms, less the slab's r²SCAN+rVV10 Fermi level. The range is the span of those atoms' line-ups. That span is between single sites of a thin, relaxed slab, and isn't the mean's error. In 173 test designs the innermost atoms alone moved the mean by at most about 0.25 eV.", "bulk_HSE06_and_r2SCAN_edges_seconds_on_16_CPUs": 79, "crystals": ["SrHfO₃ is indexed in Pnma, with a = 5.781 Å, b = 8.139 Å, c = 5.754 Å, as DFT relaxed it. It started from the Materials Project's entry mp-3378, which PET-MAD relaxed first."], "structure_relaxed_by_PET_MAD": {"cell_angstrom": [[5.781, 0.0, 0.0], [0.0, 8.139, 0.0], [0.0, 0.0, 29.129]], "elements": ["O", "O", "O", "Sr", "Hf", "Hf", "Sr", "O", "O", "O", "O", "O", "O", "Sr", "Hf", "Hf", "Sr", "O", "O", "O", "O", "O", "O", "Sr", "Hf", "Hf", "Sr", "O", "O", "O", "O", "O", "O", "Sr", "Hf", "Hf", "Sr", "O", "O", "O", "Pd", "Pd", "Pd", "Pd", "Pd", "Pd", "Pd", "Pd", "Pd", "Pd", "Pd", "Pd", "Pd", "Pd", "Pd", "Pd", "Pd", "Pd", "Pd", "Pd", "Pd", "Pd", "Pd", "Pd"], "positions_angstrom": [[3.882, 8.093, 5.5], [3.882, 4.115, 5.5], [0.201, 2.034, 6.038], [2.731, 6.104, 6.349], [5.54, 0.048, 6.476], [5.539, 4.021, 6.476], [2.749, 2.035, 6.189], [0.145, 6.104, 6.472], [1.655, 3.899, 7.608], [1.655, 0.17, 7.608], [4.643, 0.25, 8.194], [4.643, 3.819, 8.194], [3.046, 6.104, 8.876], [0.161, 2.034, 9.342], [2.835, 8.123, 9.261], [2.835, 4.086, 9.261], [5.63, 6.104, 9.324], [2.79, 2.035, 9.632], [1.257, 4.371, 10.546], [1.257, 7.838, 10.546], [4.138, 7.853, 10.945], [4.139, 4.354, 10.945], [5.681, 2.034, 11.851], [2.753, 6.102, 12.187], [5.742, 8.122, 12.203], [5.742, 4.085, 12.202], [3.021, 2.033, 12.152], [0.151, 6.104, 12.572], [1.697, 3.767, 13.381], [1.696, 0.3, 13.384], [4.486, 0.167, 13.833], [4.486, 3.902, 13.833], [2.946, 6.104, 14.792], [5.69, 2.034, 15.079], [2.742, 0.011, 15.08], [2.741, 4.056, 15.078], [5.542, 6.105, 15.078], [3.1, 2.034, 15.485], [0.935, 4.134, 15.922], [0.936, 8.078, 15.929], [6.718, 4.731, 17.859], [6.673, 2.023, 18.024], [6.736, 7.456, 17.861], [9.583, 4.747, 17.802], [9.539, 2.028, 17.713], [9.596, 7.448, 17.802], [8.146, 6.097, 19.759], [8.164, 3.389, 19.799], [8.168, 0.664, 19.801], [5.287, 6.095, 19.751], [5.193, 3.384, 19.776], [5.196, 0.667, 19.777], [6.692, 4.74, 21.683], [6.692, 2.026, 21.683], [6.692, 7.453, 21.683], [9.583, 4.74, 21.683], [9.583, 2.026, 21.683], [9.583, 7.453, 21.683], [8.138, 6.096, 23.629], [8.138, 3.383, 23.629], [8.138, 0.67, 23.629], [5.247, 6.096, 23.629], [5.247, 3.383, 23.629], [5.247, 0.67, 23.629]]}, "structure_relaxed_by_DFT": {"cell_angstrom": [[5.781, 0.0, 0.0], [0.0, 8.139, 0.0], [0.0, 0.0, 29.129]], "elements": ["O", "O", "O", "Sr", "Hf", "Hf", "Sr", "O", "O", "O", "O", "O", "O", "Sr", "Hf", "Hf", "Sr", "O", "O", "O", "O", "O", "O", "Sr", "Hf", "Hf", "Sr", "O", "O", "O", "O", "O", "O", "Sr", "Hf", "Hf", "Sr", "O", "O", "O", "Pd", "Pd", "Pd", "Pd", "Pd", "Pd", "Pd", "Pd", "Pd", "Pd", "Pd", "Pd", "Pd", "Pd", "Pd", "Pd", "Pd", "Pd", "Pd", "Pd", "Pd", "Pd", "Pd", "Pd"], "positions_angstrom": [[3.882, 8.093, 5.5], [3.882, 4.115, 5.5], [0.201, 2.034, 6.038], [2.731, 6.104, 6.349], [5.54, 0.048, 6.476], [5.539, 4.021, 6.476], [2.749, 2.035, 6.189], [0.145, 6.104, 6.472], [1.655, 3.899, 7.608], [1.655, 0.17, 7.608], [4.643, 0.25, 8.194], [4.643, 3.819, 8.194], [3.046, 6.104, 8.876], [0.161, 2.034, 9.342], [2.835, 8.123, 9.261], [2.835, 4.086, 9.261], [5.63, 6.104, 9.324], [2.79, 2.035, 9.632], [1.257, 4.371, 10.546], [1.257, 7.838, 10.546], [4.142, 7.852, 10.937], [4.142, 4.356, 10.937], [5.677, 2.034, 11.848], [2.758, 6.103, 12.177], [5.75, 8.12, 12.194], [5.75, 4.086, 12.194], [3.039, 2.033, 12.144], [0.16, 6.103, 12.569], [1.704, 3.752, 13.362], [1.703, 0.314, 13.364], [4.497, 0.155, 13.825], [4.497, 3.911, 13.824], [2.943, 6.102, 14.772], [5.704, 2.032, 15.046], [2.75, 0.009, 15.055], [2.75, 4.056, 15.054], [5.545, 6.102, 15.07], [3.12, 2.033, 15.452], [0.941, 4.114, 15.886], [0.943, 8.091, 15.889], [6.688, 4.74, 17.82], [6.658, 2.029, 17.974], [6.654, 7.457, 17.822], [9.565, 4.745, 17.772], [9.524, 2.023, 17.652], [9.54, 7.442, 17.773], [8.103, 6.093, 19.713], [8.157, 3.384, 19.731], [8.151, 0.664, 19.73], [5.267, 6.097, 19.705], [5.179, 3.381, 19.712], [5.171, 0.674, 19.711], [6.678, 4.739, 21.596], [6.678, 2.026, 21.596], [6.678, 7.452, 21.596], [9.568, 4.739, 21.596], [9.568, 2.026, 21.596], [9.568, 7.452, 21.596], [8.123, 6.096, 23.542], [8.123, 3.383, 23.542], [8.123, 0.67, 23.542], [5.233, 6.096, 23.542], [5.233, 3.383, 23.542], [5.233, 0.67, 23.542]]}, "run_times": ["search of a film's placings with PET-MAD (64 atoms): 45 s on 16 vCPUs (Intel Xeon).", "r²SCAN+rVV10 relaxation of a slab, 5 runs (24 to 64 atoms): 30 to 143 s each on 16 vCPUs (AMD EPYC, Intel Xeon).", "r²SCAN+rVV10 levels of a slab (64 atoms): 69 s on 16 vCPUs (AMD EPYC)."]}